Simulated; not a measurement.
{"material": "amorphous Ge₅₀Se₂₉Te₂₁", "nominal_atomic_percent": {"Ge": 50.0, "Se": 29.0, "Te": 21.0}, "how_its_cells_were_made": "A learned potential (a NEP) cooled 6 melts of about 100 atoms (starting temperature 1200 K) at 0.7 K/ps, under 0.3 GPa, and another, PET-MAD, annealed them. VASP, in r²SCAN+rVV10 without spin, then relaxed each glass's atoms and volume at 0 K. The melts were cooled under a load, which was chosen to bring six trial glasses near their measured densities. So fast a quench leaves more disorder than a real glass has, and the composition may really crystallise or unmix.", "cell": "Number 3 of 6. One cell's values scatter about the glass's.", "atoms_in_the_cell": {"Ge": 50, "Se": 29, "Te": 21}, "structure": {"method": "A learned potential's quench, last relaxed in r²SCAN+rVV10 by our DFT code.", "cubic_cell_side_angstrom": 14.037, "positions_angstrom": {"Ge": [[11.82, 8.73, 13.46], [1.19, 3.45, 10.13], [1.5, 9.94, 8.75], [7.03, 8.72, 1.05], [5.02, 9.51, 12.22], [1.3, 9.57, 0.81], [7.6, 10.09, 5.08], [8.0, 4.36, 5.21], [2.37, 0.09, 12.94], [13.83, 11.4, 11.87], [5.28, 12.63, 0.44], [2.35, 8.2, 5.73], [3.29, 6.62, 9.92], [2.76, 1.77, 0.64], [13.91, 10.16, 6.66], [6.07, 12.36, 4.39], [2.97, 5.45, 1.18], [9.84, 10.33, 10.75], [11.28, 1.47, 5.46], [10.95, 5.19, 6.67], [5.02, 0.64, 3.92], [12.43, 6.94, 2.63], [0.72, 1.29, 11.53], [0.91, 5.69, 12.9], [1.86, 3.09, 4.66], [2.0, 1.87, 7.0], [4.73, 8.86, 2.09], [10.22, 4.7, 13.82], [10.87, 8.36, 7.77], [5.66, 0.39, 7.6], [1.08, 6.4, 7.0], [6.1, 1.73, 11.59], [8.05, 3.45, 2.83], [6.3, 1.76, 2.1], [9.48, 0.9, 12.18], [13.34, 4.74, 6.39], [8.41, 8.77, 7.28], [8.35, 4.38, 10.98], [10.28, 12.52, 3.53], [2.12, 12.72, 8.81], [13.13, 12.56, 6.19], [6.84, 8.11, 10.72], [7.87, 1.25, 8.64], [4.51, 13.28, 11.94], [5.88, 5.51, 6.44], [3.91, 7.36, 4.0], [9.81, 11.01, 1.43], [9.08, 13.08, 6.82], [8.28, 6.52, 0.16], [11.64, 3.35, 12.16]], "Se": [[9.1, 0.43, 4.45], [5.19, 2.03, 5.86], [2.89, 4.72, 11.58], [1.17, 9.98, 4.65], [12.41, 8.41, 5.92], [9.96, 11.09, 5.5], [11.05, 6.21, 8.81], [10.46, 2.34, 10.32], [4.86, 2.86, 0.47], [6.01, 7.56, 5.11], [8.59, 9.28, 2.86], [3.54, 8.47, 14.03], [9.6, 3.18, 6.81], [6.55, 3.25, 9.51], [1.39, 13.46, 6.41], [0.2, 8.89, 12.68], [3.51, 9.19, 7.55], [0.06, 13.6, 9.99], [7.66, 13.91, 10.7], [7.29, 13.84, 1.12], [11.42, 13.81, 7.48], [6.7, 10.78, 13.6], [7.93, 2.82, 12.97], [7.13, 5.54, 2.1], [5.25, 12.24, 6.73], [12.21, 6.21, 0.24], [9.12, 8.28, 11.73], [13.32, 4.8, 11.13], [3.42, 11.14, 11.36]], "Te": [[11.98, 10.05, 9.36], [7.44, 6.54, 8.37], [12.81, 13.32, 3.71], [13.54, 3.97, 3.91], [0.7, 12.57, 0.14], [11.11, 11.95, 12.42], [7.94, 10.84, 8.96], [13.54, 2.56, 7.83], [0.94, 3.68, 0.8], [12.24, 9.79, 1.93], [4.07, 11.4, 2.7], [3.04, 4.79, 7.86], [10.4, 2.97, 1.8], [1.14, 7.17, 2.33], [3.87, 4.67, 3.66], [2.39, 0.87, 3.12], [12.78, 1.29, 13.28], [9.7, 6.36, 4.74], [0.61, 7.38, 9.38], [3.71, 0.85, 9.45], [6.36, 5.98, 12.36]]}}, "density": {"method": "The volume that VASP's r²SCAN+rVV10 gave after the learned potential's quench.", "known_error": "It was about 4% under the measured density in 32 chalcogenide glasses and films.", "g_per_cm3": 5.16}, "thermal_conductivity": {"method": "Calculated by the harmonic theory of Allen and Feldman, in r²SCAN+rVV10 without spin, by our plane-wave PAW DFT code. That relaxed the cell's atoms again at its volume, to 0.003 eV/Å, and found its force constants by perturbation theory, at 300 eV and Γ. They were interpolated to 4×4×4 wavevectors. The long-ranged forces of the Born charges are left out in this cell, where the filled and empty levels at that k-point, which may be a defect's, lie within 0.5 eV, and the levels there are smeared by 0.05 eV. A mode's diffusivity sums its couplings to the others by the heat flux, and we gave that sum's delta function a Gaussian's standard deviation of 0.38 meV, which is four spacings of the lower half of the modes. The modes have Bose–Einstein statistics, and the structure is frozen at every temperature. Anharmonicity, the long free paths of sound waves, any electrons' heat and a film's interfaces are left out.", "known_error": "It usually reads low, and it failed its check on changes. For about 35 chalcogenide glasses and films at room temperature, it gave a median of about 0.75 of the measured value, and 0.6 to 1.15 for eight in ten. Most bulk selenides read about 0.7, as did Ge₂Sb₂Te₅, the best-measured film, while one laboratory's films and two Te-rich glasses mostly read high. It followed the changes among bulk Ge–Ga–Se glasses, but among like tellurides it did worse than assuming none. Other temperatures are unchecked, and many such glasses soften or crystallise below 600 K.", "at_300_k_w_per_m_k": 0.191, "along_x_y_and_z_at_300_k_w_per_m_k": [0.185, 0.202, 0.187], "by_temperature_w_per_m_k": {"100 K": 0.172, "150 K": 0.183, "200 K": 0.188, "250 K": 0.19, "300 K": 0.191, "400 K": 0.192, "500 K": 0.193, "600 K": 0.193}}, "run_times": ["r²SCAN+rVV10 relaxation, perturbation theory and Allen–Feldman sums in our DFT code (100 atoms): 1,024 s on 16 vCPUs (AMD EPYC)."]}